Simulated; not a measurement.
{"material": "Bi(0001) on W-ended W₂B(001) (CuAl₂ structure)", "family": "metal films on borides", "design": {"metal": "Bi(0001)", "substrate": "W2B(001):W"}, "interface": "Bi(0001) on W-ended W₂B(001) (CuAl₂ structure)", "metal_structure": "α-arsenic", "model": "A clean film on a clean face, at 0 K. It is strained to a common cell with at least six of its atoms to a layer, and never to a smaller one or a multiple of that, even where the two lattices match, so it usually meets the face at many different sites. The work of adhesion is the work to part them, or twice the metal's surface energy if that is less. The contact angle follows from it by the Young–Dupré equation.", "method": "r²SCAN+rVV10 with PAW at 450 eV, in the DFT code. The learned potential PET-MAD searched for the face's reconstruction and the film's placing, and DFT relaxed the lowest that it found, with the ceramic's lower half held and the film's outer layers rigid. There is no dipole correction. Each material's crystal and surface energy, and an insulator's band edges, were calculated once beforehand, and aren't among this design's timed runs.", "check_against_measurements": {"summary": "The work of adhesion was compared with published wetting, mostly read at second hand (Samsonov 1973, Passerone 2006 and 2007, and others). Nearly all is of liquid drops, whose works were divided by 0.78, the median ratio of the liquids' measured tensions to the calculated surface energies. On 18 pairs, changes were 1.21 J/m² off, against 1.36 for predicting none. All 18 were calculated to wet fully, though 13 were measured at over 90°, perhaps on oxidised faces. Each value is then twice the metal's surface energy, whatever the substrate. With one disputed pair, Cu on TiB₂, the method is no better than predicting no change. The height is unchecked. Those pairs are all on TiB₂, ZrB₂ and HfB₂, so the other borides are unchecked, as are films of Sb, Bi and compounds.", "properties": {"work of adhesion": {"bar": "missed, with an error in a change of 1.21 J/m² where at most 0.45 was allowed, and 55% of signs right where 80% were needed", "least_change_taken_as_resolved": "1.3 J/m²"}}}, "warnings": ["This face's ending names its highest atoms, or an ionic crystal's highest cation, which needn't make up its whole outer plane.", "There is no spin–orbit coupling, which weakens the bonds of metallic bismuth, and lowers the conduction edge of a compound of lead or bismuth.", "To fit the cell, the film is strained by over 7% in one direction, far more than a thick film would hold. The work to part is that strained film's, while the metal's surface energy, which sets the contact angle and caps the work of adhesion, is the unstrained one."], "caution": "Some of these results are doubtful; see the notes after them.", "work_of_adhesion_J_per_m2": 0.62, "work_to_part_J_per_m2": 2.47, "work_to_part_before_sides_relax_J_per_m2": 3.84, "work_to_part_by_PET_MAD_J_per_m2": 1.22, "contact_angle_degrees": 0, "metal_surface_energy_J_per_m2": 0.31, "ceramic_surface_energy_mean_of_both_faces_J_per_m2": 3.58, "first_layer_above_highest_ceramic_atom_angstrom": 2.06, "first_layer_to_nearest_ceramic_atom": {"Bi–W": {"least_angstrom": 2.86, "mean_angstrom": 2.9}, "Bi–B": {"least_angstrom": 3.13, "mean_angstrom": 3.25}}, "in_the_top_angstrom_of_a_cell_of_the_bare_face": "4 W and 1 B", "area_angstrom2": 123.2, "film_principal_strains": [0.0718, -0.0718], "angle_as_laid_between_film_shortest_in_plane_bond_and_face_shortest_repeat_degrees": 9.5, "k_mesh": [3, 3, 1], "crystals": ["W₂B is indexed in I4/mcm, with a = 5.551 Å, c = 4.748 Å, as DFT relaxed it. It started from the Crystallography Open Database's entry 1511333, which PET-MAD relaxed first.", "Bi is indexed in R-3m, with a = 4.521 Å, c = 12.034 Å, as DFT relaxed it. It started from the Crystallography Open Database's entry 9009658, which PET-MAD relaxed first."], "structure_relaxed_by_PET_MAD": {"cell_angstrom": [[-11.102, 0.0, 0.0], [-5.551, -11.102, 0.0], [0.0, 0.0, 31.163]], "elements": ["W", "W", "W", "W", "W", "W", "W", "W", "W", "W", "W", "W", "W", "W", "W", "W", "B", "B", "B", "B", "B", "B", "B", "B", "W", "W", "W", "W", "W", "W", "W", "W", "W", "W", "W", "W", "W", "W", "W", "W", "B", "B", "B", "B", "B", "B", "B", "B", "W", "W", "W", "W", "W", "W", "W", "W", "W", "W", "W", "W", "W", "W", "W", "W", "B", "B", "B", "B", "B", "B", "B", "B", "W", "W", "W", "W", "W", "W", "W", "W", "W", "W", "W", "W", "W", "W", "W", "W", "B", "B", "B", "B", "B", "B", "B", "B", "Bi", "Bi", "Bi", "Bi", "Bi", "Bi", "Bi", "Bi", "Bi", "Bi", "Bi", "Bi", "Bi", "Bi", "Bi", "Bi", "Bi", "Bi", "Bi", "Bi", "Bi", "Bi", "Bi", "Bi", "Bi", "Bi", "Bi", "Bi", "Bi", "Bi", "Bi", "Bi", "Bi", "Bi", "Bi", "Bi", "Bi", "Bi", "Bi", "Bi", "Bi", "Bi"], "positions_angstrom": [[-6.524, -7.416, 13.339], [-12.051, -7.271, 13.294], [-1.107, -1.869, 13.379], [-6.534, -1.876, 13.259], [-10.04, -9.264, 13.335], [-15.674, -9.248, 13.323], [-4.432, -3.656, 13.394], [-10.103, -3.643, 13.249], [-9.336, -6.513, 13.274], [-3.762, -6.585, 13.294], [-3.702, -1.02, 13.268], [-9.225, -1.077, 13.322], [-7.405, -10.044, 13.336], [-12.932, -10.19, 13.339], [-12.934, -4.603, 13.324], [-7.483, -4.453, 13.335], [-8.324, -8.289, 12.162], [-13.847, -8.348, 12.257], [-2.772, -2.795, 12.086], [-8.324, -2.764, 12.007], [-11.102, -5.496, 12.228], [-5.584, -5.516, 12.414], [-5.538, 0.005, 12.336], [-11.105, -0.034, 12.404], [-9.287, -10.16, 11.0], [-14.844, -10.162, 11.002], [-3.754, -4.621, 11.03], [-9.275, -4.634, 10.946], [-7.356, -6.486, 11.008], [-12.938, -6.497, 10.983], [-1.81, -0.933, 11.021], [-7.367, -0.907, 10.96], [-6.494, -9.298, 11.013], [-12.052, -9.285, 11.04], [-12.045, -3.734, 10.988], [-6.475, -3.759, 11.016], [-10.168, -7.379, 10.978], [-4.62, -7.385, 10.974], [-4.64, -1.818, 10.954], [-10.186, -1.8, 10.988], [-11.112, -5.56, 9.752], [-5.547, -5.56, 9.745], [-5.549, 0.017, 9.749], [-0.003, 0.01, 9.74], [-8.319, -8.33, 9.82], [-13.879, -8.337, 9.789], [-2.782, -2.779, 9.846], [-8.321, -2.774, 9.881], [-6.494, -7.384, 8.586], [-12.044, -7.384, 8.586], [-0.943, -1.833, 8.586], [-6.494, -1.833, 8.586], [-10.159, -9.269, 8.586], [-15.71, -9.269, 8.586], [-4.608, -3.718, 8.586], [-10.159, -3.718, 8.586], [-9.269, -6.493, 8.586], [-3.718, -6.493, 8.586], [-3.718, -0.943, 8.586], [-9.269, -0.943, 8.586], [-7.384, -10.159, 8.586], [-12.934, -10.159, 8.586], [-12.934, -4.608, 8.586], [-7.384, -4.608, 8.586], [-8.326, -8.326, 7.439], [-13.877, -8.326, 7.439], [-2.776, -2.775, 7.439], [-8.326, -2.775, 7.439], [-11.101, -5.551, 7.448], [-5.551, -5.551, 7.448], [-5.551, 0.0, 7.448], [-11.101, 0.0, 7.448], [-9.283, -10.14, 6.24], [-14.834, -10.14, 6.24], [-3.732, -4.59, 6.24], [-9.283, -4.59, 6.24], [-7.369, -6.512, 6.24], [-12.92, -6.512, 6.24], [-1.818, -0.962, 6.24], [-7.369, -0.962, 6.24], [-6.512, -9.283, 6.24], [-12.063, -9.283, 6.24], [-12.063, -3.732, 6.24], [-6.512, -3.732, 6.24], [-10.14, -7.369, 6.24], [-4.589, -7.369, 6.24], [-4.589, -1.819, 6.24], [-10.14, -1.819, 6.24], [-11.101, -5.551, 5.51], [-5.551, -5.551, 5.51], [-5.551, -0.0, 5.51], [-11.101, -0.0, 5.51], [-8.326, -8.326, 5.5], [-13.877, -8.326, 5.5], [-2.775, -2.776, 5.5], [-8.326, -2.776, 5.5], [-11.038, -3.857, 15.872], [-14.952, -5.531, 15.934], [-15.613, -10.404, 15.899], [-19.02, -7.018, 15.856], [-19.69, -11.822, 15.957], [-22.9, -8.761, 15.823], [-18.099, -2.499, 15.959], [-17.208, -12.445, 17.57], [-15.571, -3.018, 17.633], [-16.529, -7.712, 17.611], [-19.57, -4.511, 17.681], [-20.394, -9.23, 17.546], [-12.396, -6.035, 17.534], [-24.259, -10.871, 17.622], [-8.901, -2.207, 20.039], [-12.866, -3.793, 20.039], [-13.658, -8.551, 20.039], [-16.83, -5.379, 20.039], [-17.623, -10.137, 20.039], [-20.795, -6.965, 20.039], [-21.588, -11.723, 20.039], [-10.487, -4.322, 21.652], [-14.452, -5.908, 21.652], [-15.244, -10.666, 21.652], [-18.416, -7.494, 21.652], [-19.209, -12.252, 21.652], [-22.381, -9.08, 21.652], [-17.623, -2.736, 21.652], [-16.83, -12.78, 24.05], [-15.244, -3.265, 24.05], [-16.037, -8.023, 24.05], [-19.209, -4.851, 24.05], [-20.002, -9.608, 24.05], [-12.072, -6.437, 24.05], [-23.967, -11.194, 24.05], [-8.901, -2.207, 25.663], [-12.866, -3.793, 25.663], [-13.658, -8.551, 25.663], [-16.83, -5.379, 25.663], [-17.623, -10.137, 25.663], [-20.795, -6.965, 25.663], [-21.588, -11.723, 25.663]]}, "structure_relaxed_by_DFT": {"cell_angstrom": [[-11.102, 0.0, 0.0], [-5.551, -11.102, 0.0], [0.0, 0.0, 31.163]], "elements": ["W", "W", "W", "W", "W", "W", "W", "W", "W", "W", "W", "W", "W", "W", "W", "W", "B", "B", "B", "B", "B", "B", "B", "B", "W", "W", "W", "W", "W", "W", "W", "W", "W", "W", "W", "W", "W", "W", "W", "W", "B", "B", "B", "B", "B", "B", "B", "B", "W", "W", "W", "W", "W", "W", "W", "W", "W", "W", "W", "W", "W", "W", "W", "W", "B", "B", "B", "B", "B", "B", "B", "B", "W", "W", "W", "W", "W", "W", "W", "W", "W", "W", "W", "W", "W", "W", "W", "W", "B", "B", "B", "B", "B", "B", "B", "B", "Bi", "Bi", "Bi", "Bi", "Bi", "Bi", "Bi", "Bi", "Bi", "Bi", "Bi", "Bi", "Bi", "Bi", "Bi", "Bi", "Bi", "Bi", "Bi", "Bi", "Bi", "Bi", "Bi", "Bi", "Bi", "Bi", "Bi", "Bi", "Bi", "Bi", "Bi", "Bi", "Bi", "Bi", "Bi", "Bi", "Bi", "Bi", "Bi", "Bi", "Bi", "Bi"], "positions_angstrom": [[-6.578, -7.366, 13.311], [-12.061, -7.313, 13.313], [-0.951, -1.804, 13.282], [-6.508, -1.783, 13.321], [-10.11, -9.315, 13.322], [-15.656, -9.279, 13.288], [-4.617, -3.768, 13.299], [-10.132, -3.778, 13.33], [-9.314, -6.553, 13.324], [-3.734, -6.54, 13.306], [-3.776, -0.98, 13.317], [-9.315, -0.929, 13.312], [-7.381, -10.092, 13.298], [-12.885, -10.125, 13.328], [-12.854, -4.619, 13.302], [-7.324, -4.578, 13.294], [-8.337, -8.322, 12.095], [-13.855, -8.327, 12.14], [-2.78, -2.786, 12.172], [-8.332, -2.761, 12.18], [-11.086, -5.546, 12.101], [-5.538, -5.573, 12.125], [-5.554, 0.005, 12.127], [-11.115, 0.014, 12.143], [-9.282, -10.155, 10.963], [-14.825, -10.148, 10.967], [-3.717, -4.597, 10.967], [-9.27, -4.588, 10.974], [-7.376, -6.499, 10.964], [-12.927, -6.507, 10.962], [-1.828, -0.954, 10.972], [-7.38, -0.951, 10.975], [-6.498, -9.279, 10.962], [-12.052, -9.276, 10.968], [-12.056, -3.717, 10.965], [-6.509, -3.724, 10.971], [-10.154, -7.375, 10.963], [-4.597, -7.375, 10.969], [-4.597, -1.83, 10.973], [-10.147, -1.82, 10.978], [-11.099, -5.544, 9.806], [-5.549, -5.546, 9.798], [-5.555, -0.005, 9.797], [0.003, -0.003, 9.791], [-8.327, -8.33, 9.8], [-13.879, -8.328, 9.786], [-2.776, -2.774, 9.781], [-8.327, -2.769, 9.783], [-6.494, -7.384, 8.586], [-12.044, -7.384, 8.586], [-0.943, -1.833, 8.586], [-6.494, -1.833, 8.586], [-10.159, -9.269, 8.586], [-15.71, -9.269, 8.586], [-4.608, -3.718, 8.586], [-10.159, -3.718, 8.586], [-9.269, -6.493, 8.586], [-3.718, -6.493, 8.586], [-3.718, -0.943, 8.586], [-9.269, -0.943, 8.586], [-7.384, -10.159, 8.586], [-12.934, -10.159, 8.586], [-12.934, -4.608, 8.586], [-7.384, -4.608, 8.586], [-8.326, -8.326, 7.439], [-13.877, -8.326, 7.439], [-2.776, -2.775, 7.439], [-8.326, -2.775, 7.439], [-11.101, -5.551, 7.448], [-5.551, -5.551, 7.448], [-5.551, 0.0, 7.448], [-11.101, 0.0, 7.448], [-9.283, -10.14, 6.24], [-14.834, -10.14, 6.24], [-3.732, -4.59, 6.24], [-9.283, -4.59, 6.24], [-7.369, -6.512, 6.24], [-12.92, -6.512, 6.24], [-1.818, -0.962, 6.24], [-7.369, -0.962, 6.24], [-6.512, -9.283, 6.24], [-12.063, -9.283, 6.24], [-12.063, -3.732, 6.24], [-6.512, -3.732, 6.24], [-10.14, -7.369, 6.24], [-4.589, -7.369, 6.24], [-4.589, -1.819, 6.24], [-10.14, -1.819, 6.24], [-11.101, -5.551, 5.51], [-5.551, -5.551, 5.51], [-5.551, -0.0, 5.51], [-11.101, -0.0, 5.51], [-8.326, -8.326, 5.5], [-13.877, -8.326, 5.5], [-2.775, -2.776, 5.5], [-8.326, -2.776, 5.5], [-11.072, -5.567, 15.453], [-16.654, -5.631, 15.392], [-16.727, -11.015, 15.373], [-19.446, -8.321, 15.451], [-19.413, -13.946, 15.305], [-22.207, -11.083, 15.451], [-19.432, -2.751, 15.358], [-16.88, -13.526, 17.964], [-15.399, -3.658, 18.039], [-15.977, -9.018, 17.8], [-18.448, -4.34, 17.823], [-19.513, -11.876, 17.758], [-13.859, -8.315, 15.401], [-25.483, -11.585, 17.853], [-8.818, -2.746, 20.331], [-12.783, -4.332, 20.331], [-13.576, -9.089, 20.331], [-16.748, -5.918, 20.331], [-17.54, -10.675, 20.331], [-20.712, -7.504, 20.331], [-21.505, -12.261, 20.331], [-10.404, -4.86, 21.944], [-14.369, -6.446, 21.944], [-15.162, -11.204, 21.944], [-18.333, -8.032, 21.944], [-19.126, -12.79, 21.944], [-22.298, -9.618, 21.944], [-17.54, -3.274, 21.944], [-16.748, -13.319, 24.342], [-15.162, -3.803, 24.342], [-15.954, -8.561, 24.342], [-19.126, -5.389, 24.342], [-19.919, -10.147, 24.342], [-11.99, -6.975, 24.342], [-23.884, -11.733, 24.342], [-8.818, -2.746, 25.955], [-12.783, -4.332, 25.955], [-13.576, -9.089, 25.955], [-16.748, -5.918, 25.955], [-17.54, -10.675, 25.955], [-20.712, -7.504, 25.955], [-21.505, -12.261, 25.955]]}, "work_of_adhesion_is_capped": "The calculated work to part is larger than the metal's own work of cohesion, so the work of adhesion is the latter. The work to part is the interface's, and a margin of under about 0.1 J/m² doesn't settle which would break first.", "notes_on_the_results": {"warnings": ["The first layer's atoms have moved sideways against one another by 1.2 Å in rms, so that layer has turned or rearranged under the rest of the film, and the results are for that structure. In PET-MAD this placing takes 1.22 J/m² to part, against a median of 2.07 for all 16.", "Relaxed from where they part, the two sides would give 2.77 J/m². The work to part is less, since a side lies lower when it's relaxed as it was first made."]}, "run_times": ["search of a film's placings with PET-MAD (138 atoms): 218 s on 16 vCPUs (AMD EPYC).", "r²SCAN+rVV10 relaxation of a slab, 8 runs (42 to 138 atoms): 101 to 4,871 s each on 16 vCPUs (AMD EPYC, Intel Xeon)."]}